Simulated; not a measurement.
{"formula": "C3H4LiN7O", "space_group": "P-1", "property": "relaxed structure and formation energy", "method": {"name": "r²SCAN+rVV10", "program": "dft", "known_error": "On molecular and organic crystals with hydrogen in our tests, none with a Hubbard U, it put 14 formation energies 0.1 eV per atom below their measured enthalpies, and made volumes 5% too small, on average. Its competing phases and elements may have used one too. Put on one zero, their energies agreed within 0.13 meV per atom in nine of ten, but about one magnetic run in fifty ended in another state."}, "notes": ["The hull is built from a list of measured and predicted phases of these elements, in the same method. Most of those were relaxed by a learned potential and then loosely by DFT, which in a few left the potential's cell as it was.", "The formation energy leaves out zero-point energy, which matters with so much hydrogen.", "An organic compound can lie far above the hull and still keep, since its bonds change only over high barriers.", "The groups are judged by their atoms' distances, and leave out bonds to metals.", "A label such as C1 counts that element's sites, in the structure's order.", "The formation energy is relative to bcc Li, graphite, O₂ molecules, N₂ molecules and H₂ molecules.", "Our list of phases has no other structure of this formula, so none was compared.", "The gap in r²SCAN+rVV10 is typically 20 to 30% too narrow, by our tests."], "values": {"formation_energy_eV_per_atom": -0.215, "energy_above_hull_meV_per_atom": 234, "cohesive_energy_eV_per_atom": 4.62, "band_gap_eV": 4.05, "gap_is_direct": false, "least_direct_gap_eV": 4.79, "density_g_per_cm3": 1.74, "volume_Å3_per_atom": 9.61, "magnetic_order": "none", "covalent_groups_of_non_metals_per_formula_unit": {"C3H2N7": 1, "H2O": 1}, "dimensions_of_bonding": 1, "is_polar": false, "nearest_neighbours_Å": {"O–H": 1.0, "C–H": 1.08, "C–N": 1.31, "N–N": 1.31, "Li–O": 1.96}, "neighbours": {"Li": "2 O at 1.96 and 2.00 Å and 2 N at 2.03 Å [LiO₂N₂ tetrahedron, angles 101 to 118°]", "C1 and C2": "1 H at 1.08 Å and 2 N at 1.31 to 1.36 Å (N–C–N 109°)", "C3": "3 N (2 at 1.33 and 1 at 1.40 Å)", "O": "2 H at 1.00 Å (108° apart) and 2 Li at 1.96 and 2.00 Å (Li–O–Li 118°)", "N1 and N2": "1 C at 1.31 Å, 1 N at 1.38 Å (C–N–N 108°) and 1 Li at 2.03 Å", "N3": "3 C (2 at 1.36 and 1 at 1.40 Å)", "N4 and N6": "1 C at 1.33 Å and 1 N at 1.33 to 1.34 Å (C–N–N 103°)", "N5 and N7": "2 N at 1.31 to 1.34 Å (110° apart)", "H1 and H2": "1 C at 1.08 Å", "H3 and H4": "1 O at 1.00 Å, facing 1 N at 1.74 Å (O–H···N 172 to 175°)"}, "shortest_distances_of_other_pairs_Å": {"Li–Li": 3.38}, "lowest_mixture_of_other_formulas": [{"formula": "C3H6N6", "space_group": "P2_1/c", "share_of_atoms": 0.625, "formation_energy_eV_per_atom": -0.23}, {"formula": "N2", "space_group": "P4_2/mnm", "share_of_atoms": 0.167, "formation_energy_eV_per_atom": -0.047, "structure_is_from": "the Materials Project"}, {"formula": "Li2CO3", "space_group": "C2/c", "share_of_atoms": 0.125, "formation_energy_eV_per_atom": -2.05, "structure_is_from": "the Materials Project"}, {"formula": "Li2CN2", "space_group": "I4/mmm", "share_of_atoms": 0.052, "formation_energy_eV_per_atom": -0.778, "structure_is_from": "the Materials Project"}, {"formula": "C", "share_of_atoms": 0.031}], "energy_above_that_mixture_meV_per_atom": 234}, "measured": ["Measured at 150 K: a = 3.434 Å, b = 9.898 Å, c = 10.611 Å, α = 115.93°, β = 92.17° and γ = 98.47° (Safin et al., New J. Chem., 2017; COD 7056343). The relaxed volume is 3.5% smaller. In the measured cell, the relaxed fractional coordinates put every atom but H within 0.05 Å of its measured place, and every H within 0.22 Å. A measured place of H is often rough, above all where it was found with X-rays, which hardly see H and put it too near the atom that it is bonded to.", "Measured: volume 9.96 Å³/atom (150 K, diffraction)."], "structure": {"cell": {"a": 3.385, "b": 9.813, "c": 10.438, "alpha": 115.7, "beta": 89.79, "gamma": 99.26}, "sites": [["Li", "2i", 0.0112, 0.3208, 0.0007], ["C", "2i", 0.0815, 0.7614, 0.3146], ["C", "2i", 0.2056, 0.5496, 0.3126], ["C", "2i", 0.2854, 0.7755, 0.5478], ["O", "2i", 0.4545, 0.2152, 0.0009], ["N", "2i", 0.0266, 0.6554, 0.1828], ["N", "2i", 0.1058, 0.5213, 0.1815], ["N", "2i", 0.1945, 0.6998, 0.4006], ["N", "2i", 0.2611, 0.9222, 0.6256], ["N", "2i", 0.37, 0.9456, 0.7574], ["N", "2i", 0.4025, 0.707, 0.6227], ["N", "2i", 0.4531, 0.8191, 0.7557], ["H", "2i", 0.0414, 0.8796, 0.3529], ["H", "2i", 0.29, 0.4699, 0.3493], ["H", "2i", 0.4156, 0.114, 0.9153], ["H", "2i", 0.4645, 0.1954, 0.0865]], "relaxed_in": "r²SCAN+rVV10", "before_relaxation": {"source": "a measured one from the Crystallography Open Database", "space_group": "P-1", "cell": {"a": 3.434, "b": 9.898, "c": 10.611, "alpha": 115.93, "beta": 92.17, "gamma": 98.47}, "sites": [["Li", "2i", 0.013, 0.3228, 0.0014], ["C", "2i", 0.0859, 0.7599, 0.3142], ["C", "2i", 0.2059, 0.551, 0.3126], ["C", "2i", 0.2829, 0.7765, 0.5496], ["O", "2i", 0.4627, 0.2168, 0.0004], ["N", "2i", 0.0388, 0.6566, 0.1823], ["N", "2i", 0.115, 0.5216, 0.1826], ["N", "2i", 0.1967, 0.6994, 0.4007], ["N", "2i", 0.2562, 0.9204, 0.6241], ["N", "2i", 0.3605, 0.9438, 0.7569], ["N", "2i", 0.3913, 0.7057, 0.6225], ["N", "2i", 0.4405, 0.818, 0.7563], ["H", "2i", 0.0484, 0.8624, 0.3453], ["H", "2i", 0.2704, 0.4786, 0.3424], ["H", "2i", 0.4441, 0.1337, 0.9311], ["H", "2i", 0.4791, 0.1964, 0.0671]]}}, "notes_on_the_results": {"notes": ["DFT reaches this structure both by itself and after a learned potential has taken the relaxation's first steps. No distortion of lower symmetry was looked for, except any that an order of spins or orbitals brings, so the crystal may be unstable against one.", "Through its 2 O and 2 N, Li shares corners with 2 Li (Li–O–Li 118°). That count leaves out C.", "The strongest bonds, judged by their lengths, form chains, and the shortest contact between those is N–H at 1.74 Å. Between atoms other than H it is O–N at 2.73 Å.", "The relaxed crystal is itself among the listed phases, and the Materials Project or the COD lists a sample in its space group.", "No moments survive from a start with parallel spins.", "The band gap is indirect, from the zone-boundary point k = (0, 0.5, 0) to the zone-boundary point k = (0.5, −0.5, 0.5). The least direct gap lies at a point near k = (0.16, −0.3, 0.54). Here k is in the reciprocal axes of the conventional cell."]}, "run_times": {"relaxation_and_ground_state": ["The learned potential PET-MAD, first guess at the structure, which DFT may not use (32 atoms): 18 s on 4 vCPUs (Intel Xeon).", "r²SCAN+rVV10 single point, 2 runs (32 atoms, spin-polarised): 12 s (40 k-points) and 12 s (32 k-points) on 16 vCPUs (AMD EPYC).", "r²SCAN+rVV10 relaxation, 5 runs (32 atoms): from 10 s (40 k-points, 2 steps) to 25 s (40 k-points, 12 steps) on 16 vCPUs (AMD EPYC), summing to 85 s.", "r²SCAN+rVV10 single point with band energies, 2 runs (32 atoms, 40 k-points): 10 s (bands at 29 k-points) and 11 s (bands at 101 k-points) on 16 vCPUs (AMD EPYC).", "Together these used 36 vCPU-minutes."]}}